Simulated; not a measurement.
{"formula": "RbLuO2", "space_group": "R-3m", "property": "self-trapping of a carrier as a small polaron", "of": {"carrier": "electron"}, "method": {"name": "r²SCAN supercell at one k-point, searched from several distortions in PBEsol, with the carrier's self-interaction avoided by taking its energy from an orbital of the distorted, neutral cell and its forces from a run with a twentieth of it", "program": "VASP 6.6.1, with our DFT code for the permittivities", "known_error": "In 34 cases in oxides and halides, of which only three were free holes, it agreed with measurement on whether a carrier traps itself."}, "notes": ["A starting distortion around a single atom was calculated for Rb and Lu, and for no other element.", "The remaining notes are on the crystal's structure and ground state.", "The gap in r²SCAN is typically 20 to 30% too narrow, by our tests."], "caution": "Some of these results are doubtful; see the notes after them.", "structure": {"cell": {"a": 3.4, "c": 19.464}, "sites": [["Rb", "3a", 0, 0, 0], ["Lu", "3b", 0, 0, 0.5], ["O", "6c", 0, 0, 0.2246]], "relaxed_in": "r²SCAN", "starting_structure": "a measured one from the Crystallography Open Database"}, "values": {"trapping_energy_eV": 0.0}, "ground_state": {"method": "r²SCAN", "program": "our DFT code", "energy_above_hull_meV_per_atom": 0, "magnetic_order": "none"}, "notes_on_the_results": {"notes": ["The supercell has 48 atoms, and its images lie 9.6 Å apart. In that cell, at one mean-value k-point, away from Γ, VASP relaxed three starting distortions with PBEsol, in which none bound the electron, and then the likeliest of them with r²SCAN. In r²SCAN, at that k-point, the undistorted cell's lowest empty orbital is 68% on Rb and 29% on Lu, counting only what lies within spheres about the atoms, which would miss much of it if it is s-like.", "No self-trapped electron was found. From the likeliest starting structure it spread too far to count as localised in both functionals, even when the forces that it exerts on the atoms were artificially increased. So the trapping energy is given as 0. A large polaron, wider than the cell, isn't ruled out.", "Another form of this crystal is 2 meV per atom lower, so this one may be unstable to a distortion that this supercell can't hold."]}, "run_times": {"this_property": ["Our DFT code, r²SCAN single point (4 atoms, 196 k-points): 6 s on 4 vCPUs (Intel Xeon).", "Our DFT code, r²SCAN DFPT Γ-point phonons, permittivity and Born charges with their ground state (4 atoms, 196 k-points, further k-points of its own for the field's response): 21 s on 4 vCPUs (AMD EPYC).", "pydefect, finite-size charge corrections: 2 s on 4 vCPUs (Intel Xeon)."]}}